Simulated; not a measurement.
{"material": "amorphous Si₇₃H₁₆B₁₁ at 2.262 g/cm³", "nominal_atomic_percent": {"B": 11.0, "H": 16.0, "Si": 73.0}, "how_its_cells_were_made": "Learned potentials (NEPs) cooled 6 melts of about 111 atoms (starting temperature 2200 to 2500 K) at 5.4 to 88 K/ps, at the stated density. Of several coolings of each, the amorphous one of lowest energy was annealed by the learned potential PET-MAD. The amorphous ones were 6 from NEP89. VASP, in r²SCAN+rVV10 without spin, then relaxed each glass's atoms at 0 K. Springs hindered gas molecules from forming while it was hot. The density is an input. So fast a quench leaves far more dangling bonds than a real film has, and the composition may really crystallise or unmix.", "cell": "Number 1 of 6. One cell's values scatter about the glass's.", "atoms_in_the_cell": {"B": 12, "H": 18, "Si": 82}, "structure": {"method": "A learned potential's quench, last relaxed in r²SCAN+rVV10 by our DFT code.", "cubic_cell_side_angstrom": 12.163, "positions_angstrom": {"B": [[4.86, 0.25, 1.94], [4.47, 3.92, 5.95], [9.07, 1.35, 0.47], [9.27, 5.84, 6.97], [1.95, 1.65, 0.31], [4.3, 11.39, 3.23], [9.55, 12.06, 1.51], [4.61, 6.59, 11.75], [0.72, 6.21, 7.62], [4.35, 6.54, 8.71], [1.7, 4.53, 10.0], [3.94, 0.97, 3.23]], "H": [[4.63, 1.66, 3.92], [12.03, 6.84, 7.05], [10.37, 5.45, 7.29], [1.2, 4.11, 11.1], [5.91, 0.83, 1.83], [3.93, 8.66, 5.58], [4.19, 3.28, 4.97], [9.91, 5.03, 3.48], [1.01, 6.04, 4.33], [3.64, 4.76, 6.27], [4.9, 11.18, 4.26], [2.88, 7.93, 1.46], [3.46, 10.58, 2.97], [3.81, 6.87, 7.69], [1.98, 8.49, 3.42], [1.74, 8.39, 5.85], [4.3, 0.17, 0.83], [1.73, 5.99, 6.99]], "Si": [[4.72, 7.99, 10.26], [7.8, 10.49, 8.47], [11.25, 6.82, 10.65], [8.18, 6.29, 8.61], [7.64, 0.42, 11.53], [9.44, 5.27, 10.24], [6.84, 3.28, 2.83], [3.53, 1.86, 1.46], [6.83, 1.8, 7.91], [10.35, 3.98, 2.49], [11.25, 8.7, 2.11], [5.71, 4.94, 12.01], [2.35, 1.23, 10.53], [7.76, 7.25, 2.92], [1.46, 4.94, 3.43], [10.97, 10.94, 10.29], [10.26, 0.96, 6.79], [9.1, 1.79, 8.55], [3.95, 0.35, 6.69], [10.69, 2.25, 11.44], [4.96, 5.54, 4.76], [1.12, 12.02, 0.64], [9.6, 8.39, 3.87], [9.36, 10.63, 4.47], [4.14, 7.13, 1.44], [11.02, 2.24, 3.82], [5.08, 7.85, 5.06], [4.25, 12.07, 10.26], [7.39, 1.47, 4.21], [6.26, 3.85, 6.93], [6.93, 8.41, 6.37], [9.25, 2.42, 5.28], [7.17, 5.25, 4.04], [6.08, 10.59, 2.33], [3.19, 3.22, 9.5], [0.97, 2.88, 4.52], [0.54, 3.04, 0.22], [9.99, 10.16, 0.65], [11.04, 0.13, 0.09], [8.04, 4.87, 12.05], [3.69, 5.29, 2.84], [4.12, 10.86, 8.29], [5.81, 9.2, 8.4], [11.07, 6.83, 0.79], [3.35, 5.83, 10.3], [7.38, 10.67, 6.04], [1.19, 2.86, 6.84], [0.07, 4.91, 1.55], [2.09, 0.9, 3.94], [9.35, 7.6, 6.11], [1.97, 10.04, 8.65], [0.79, 11.55, 2.87], [8.96, 11.99, 9.75], [1.83, 11.75, 5.86], [4.91, 3.69, 1.63], [2.18, 9.89, 0.26], [2.29, 8.51, 10.41], [6.06, 1.39, 10.1], [10.52, 3.42, 9.42], [6.01, 5.37, 8.66], [5.41, 3.64, 10.19], [8.03, 11.76, 2.92], [8.59, 3.11, 1.3], [4.43, 10.13, 11.56], [8.29, 4.48, 5.92], [1.3, 9.36, 2.43], [0.38, 0.76, 7.26], [10.79, 8.77, 9.47], [1.09, 6.53, 9.54], [8.49, 8.48, 9.48], [0.34, 4.34, 8.4], [9.68, 10.92, 6.8], [3.46, 2.67, 7.23], [6.21, 0.52, 6.02], [5.68, 8.33, 2.83], [1.11, 9.56, 6.52], [6.65, 10.5, 0.09], [10.76, 0.03, 3.16], [8.7, 6.84, 0.86], [8.26, 8.85, 11.81], [11.0, 9.02, 7.14], [0.78, 11.96, 9.38]]}}, "density": {"method": "It's an input.", "g_per_cm3": 2.26}, "pressure": {"method": "The static pressure at that density, in r²SCAN+rVV10 by our DFT code.", "known_error": "It was within 1.5 GPa of VASP's in 19 films. It depends on the quench, and isn't a prediction of a deposited film's stress.", "gpa": 2.0}, "thermal_conductivity": {"method": "Calculated by the harmonic theory of Allen and Feldman, in r²SCAN+rVV10 without spin, by our plane-wave PAW DFT code. That relaxed the cell's atoms again at its volume, to 0.003 eV/Å, and found its force constants by perturbation theory, at 500 eV and the k-point (¼, ¼, ¼). They were interpolated to 4×4×4 wavevectors. The long-ranged forces of the Born charges are left out in this cell, where the filled and empty levels at that k-point, which may be a defect's, lie within 0.5 eV, and the levels there are smeared by 0.05 eV. A mode's diffusivity sums its couplings to the others by the heat flux, and we gave that sum's delta function a Gaussian's standard deviation of 1.2 meV, which is four spacings of the lower half of the modes. The modes have Bose–Einstein statistics, and the structure is frozen at every temperature. Anharmonicity, the long free paths of sound waves, any electrons' heat and a film's interfaces are left out.", "known_error": "It failed its check, and can read far too low. For 17 films of silicon nitride, silicon and carbon at room temperature, it gave a median 0.7 of the measured value, and 0.4 to 1.0 for eight in ten. It told them apart no better than one constant does. Hydrogenated silicon came out at a third of the measured value, and a bulk diamond-like carbon at under a tenth. Three carbon films read 0.8 to 1.5 at room temperature, and 0.4 to 0.9 at 100 K.", "cautions": ["Some of these results are doubtful; see the notes after them."], "at_300_k_w_per_m_k": 0.649, "along_x_y_and_z_at_300_k_w_per_m_k": [0.665, 0.703, 0.58], "by_temperature_w_per_m_k": {"100 K": 0.395, "150 K": 0.514, "200 K": 0.583, "250 K": 0.623, "300 K": 0.649, "400 K": 0.678, "500 K": 0.693, "600 K": 0.701}, "notes_on_the_results": {"cautions": ["In this cell, halving or doubling the Gaussian changes the value at 100 K by 15%."]}}, "run_times": ["r²SCAN+rVV10 relaxation, perturbation theory and Allen–Feldman sums in our DFT code (112 atoms): 1,586 s on 16 vCPUs (AMD EPYC)."]}